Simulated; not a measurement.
{"formula": "CuCoO2", "space_group": "R-3m", "property": "lattice thermal conductivity", "of": {"temperature_K": 600}, "method": {"name": "the phonons' Boltzmann equation with three-phonon, four-phonon and isotope scattering, and wave-like tunnelling between branches, on forces from r²SCAN+U", "program": "The DFT code, phono3py 4.13 and FourPhonon 1.3, with our own scripts for the force constants", "known_error": "In our test of r²SCAN near 300 K on 7 crystals with such strongly damped phonons, it was typically a factor of 1.4 from the measured value, and mostly too low."}, "notes": ["The conductivity is a mean over directions, for the perfect lattice as it is at 0 K, whether or not that survives to this temperature.", "The force constants were fitted to the forces in 108 randomly displaced supercells, with Born charges found by perturbation theory with r²SCAN+U.", "The strongest bonds set the cubic forces' share, which says little of a loosely held atom.", "The carriers' medians are weighted by the heat that each mode carries, and that of the free path needn't be the product of the other two. These medians follow whichever modes still carry the heat, so more scattering can raise them.", "Branches are counted from the lowest at each wavevector.", "The phonons' mesh has 3,969 wavevectors, and a listed mode's share of the heat is that of all its equivalent wavevectors together. The modes nearest Γ also stand for the longer waves that the mesh misses, so their shares, and those of the lowest frequencies, depend on the mesh. The four-phonon rates are sampled at random, so the lifetime and share of a mode that is scattered mostly that way can be far off.", "The grains' walls are taken to scatter every phonon. The values by axis within one grain include tunnelling.", "The crystal is taken as perfectly ordered, and any mixing of its elements on one kind of site, as in a solid solution, would usually lower the conductivity, and greatly if their masses differ widely.", "Wavevectors q are in the reciprocal axes of the conventional cell.", "The remaining notes are on the crystal's structure and ground state.", "r²SCAN+U puts Cu's and Ag's filled d levels too high, so such a compound's gap is typically 0.8 to 1.5 eV too narrow, and can close."], "caution": "Some of these results are doubtful; see the notes after them.", "structure": {"cell": {"a": 2.837, "c": 16.889}, "sites": [["Cu", "3a", 0, 0, 0], ["Co", "3b", 0, 0, 0.5], ["O", "6c", 0, 0, 0.1088]], "relaxed_in": "r²SCAN+U (U = 2.3 eV on Co)", "starting_structure": "a calculated one from the Materials Project"}, "values": {"conductivity_W_per_m_K": 48, "conductivity_by_axis_W_per_m_K": {"a": 47, "b": 47, "c": 50}, "isotopically_pure_conductivity_W_per_m_K": 49, "conductivity_in_100_nm_grains_W_per_m_K": 27, "conductivity_by_axis_within_one_100_nm_grain_W_per_m_K": {"a": 28, "b": 28, "c": 26}, "frequency_below_which_heat_is_carried_in_100_nm_grains_cm-1": {"50%": 200, "90%": 340}, "percent_of_heat_by_the_lowest_three_branches_in_100_nm_grains": 45, "lattice_thermal_diffusivity_mm2_per_s": 13, "isochoric_heat_capacity_MJ_per_m3_K": 3.82, "heat_carriers": {"median_free_path_nm": 48, "median_speed_km_per_s": 4.2, "median_lifetime_ps": 10, "percent_of_heat_capacity_that_carries_half_the_heat": 2.4}, "frequency_below_which_heat_is_carried_cm-1": {"50%": 152, "90%": 304}, "percent_of_heat_by_frequency_cm-1": {"0 to 50": 20, "50 to 100": 20, "100 to 150": 9, "150 to 200": 18, "200 to 250": 13, "250 to 300": 9, "300 to 350": 5, "350 to 400": 3, "over 400": 3}, "percent_of_heat_by_branch": {"1": 18, "2": 14, "3": 31, "4": 16, "5": 15, "6": 5, "7 to 12": 2}, "modes_that_carry_the_most_heat": [{"branch": 1, "at": "q = (1/21, 0, 0)", "equivalent_wavevectors": 6, "frequency_cm-1": 16, "speed_km_per_s": 2.6, "lifetime_ps": 750, "percent_of_heat": 3.1}, {"branch": 3, "at": "q = (1/21, 0, 0)", "equivalent_wavevectors": 6, "frequency_cm-1": 43, "speed_km_per_s": 6.3, "lifetime_ps": 110, "percent_of_heat": 2.7}, {"branch": 2, "at": "q = (1/21, 0, 0)", "equivalent_wavevectors": 6, "frequency_cm-1": 26, "speed_km_per_s": 4.0, "lifetime_ps": 190, "percent_of_heat": 1.8}, {"branch": 2, "at": "q = (0, 0, 1/3)", "equivalent_wavevectors": 2, "frequency_cm-1": 17, "speed_km_per_s": 2.5, "lifetime_ps": 1100, "percent_of_heat": 1.6}, {"branch": 1, "at": "q = (0, 0, 1/3)", "equivalent_wavevectors": 2, "frequency_cm-1": 17, "speed_km_per_s": 2.5, "lifetime_ps": 1100, "percent_of_heat": 1.6}, {"branch": 3, "at": "q = (1/21, 0, 1/3)", "equivalent_wavevectors": 6, "frequency_cm-1": 68, "speed_km_per_s": 8.3, "lifetime_ps": 41, "percent_of_heat": 1.5}, {"branch": 2, "at": "q = (1/21, 0, 1/3)", "equivalent_wavevectors": 6, "frequency_cm-1": 40, "speed_km_per_s": 4.6, "lifetime_ps": 130, "percent_of_heat": 1.5}, {"branch": 3, "at": "q = (0, 1/21, 1/3)", "equivalent_wavevectors": 6, "frequency_cm-1": 68, "speed_km_per_s": 8.3, "lifetime_ps": 36, "percent_of_heat": 1.3}], "heat_capacity_weighted_anharmonic_linewidth_percent_of_frequency": 4.0, "that_linewidth_without_four_phonon_scattering_percent": 0.5, "cubic_forces_at_classical_thermal_displacements_percent_of_harmonic": 20, "four_phonon_percent_of_heat_carrying_phonons_scattering": 17, "tunnelling_percent_of_conductivity": 0}, "ground_state": {"method": "r²SCAN+U", "program": "dft", "energy_above_hull_meV_per_atom": 0, "magnetic_order": "none"}, "notes_on_the_results": {"notes": ["The conductivity would be 33% higher without four-phonon scattering, and 3% lower in the relaxation-time approximation.", "Our own correction for the longest sound waves, which phono3py's mesh samples poorly, gives 8% of the conductivity.", "By the fitted force constants, the lowest optical mode at Γ is 145 cm⁻¹, moving the atoms mostly perpendicular to c, with 59% of its kinetic energy on Cu, 31% on Co and 10% on O; and the lowest mode of the waves that double the cell, at q = (0, 0, 3/2), is 62 cm⁻¹, moving the atoms mostly perpendicular to c, with 67% of its kinetic energy on Co and 33% on O. A mode can be low because its atoms are heavy, so these shares needn't show which atom is held most loosely.", "At 600 K its phonons are strongly damped. Heat then also shifts their frequencies, which is left out, and can change the value by a third or more.", "A separate calculation of its harmonic spectrum, by frozen waves, found no imaginary mode at its own wavevectors.", "The remaining notes are on the crystal's structure and ground state.", "One compound that might be among its lowest competing phases, Cu₅Co₁₉O₃₂ (structure by analogy, space group R3m, with 56 atoms in its primitive cell), went uncalculated, so the energy above the hull may be too low."]}, "run_times": {"this_property": ["Drawing of randomly displaced supercells: 1 s on 4 vCPUs (AMD EPYC).", "r²SCAN+U single point, 108 runs: from 17 s (16 atoms, 3×3×3 k-mesh) to 1.7 min (32 atoms, 3×3×3 k-mesh) on 4 vCPUs (Intel Xeon), summing to 76 min.", "r²SCAN+U single point, 4 runs (32 atoms): from 31 s (48 k-points) to 48 s (60 k-points) on 16 vCPUs (Intel Xeon), summing to 2.6 min.", "r²SCAN+U DFPT permittivity and Born charges with their ground state (4 atoms, 400 k-points, further k-points of its own for the field's response): 21 s on 4 vCPUs (Intel Xeon).", "phono3py and FourPhonon, phonon Boltzmann transport with three-phonon scattering and randomly sampled four-phonon processes, after a fit of force constants to given forces (4 atoms, 3,969 three-phonon q-points): 4.9 min on 16 vCPUs (AMD EPYC).", "Together these used 7.1 vCPU-hours."]}}